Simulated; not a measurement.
{"material": "HfO2 with Si on 12.5% of the cation sites, with the dopants filling adjacent cation planes in turn, normal to the polar phase's c axis, stress-free", "wanted": "its permittivity, stiffness and piezoelectric constants", "series": ["HfO2 with 4 Si on cation sites, in a cell of 32 formula units, stress-free: the dopants' arrangement changes", "HfO2 with n Si on cation sites, in a cell of 32 formula units, with the dopants filling adjacent cation planes in turn, normal to the polar phase's c axis, stress-free: the number n changes", "HfO2 with 4 X on cation sites, in a cell of 32 formula units, with the dopants filling adjacent cation planes in turn, normal to the polar phase's c axis, stress-free: the element X changes"], "method": "Plane-wave PAW DFT in our DFT code, at 0 K, in a neutral periodic cell of 32 formula units, Hf28Si4O64, with a smooth cutoff centred at 570 eV (510 in HSE06). Structures were searched with the learned potential PET-MAD, and relaxed on the forces of r²SCAN+rVV10. The search for the tetragonal phase leans against forms in which Hf and Zr lose their eighth bond, so such a form can lie lower. The cell's edges are relaxed and its angles held, but for the monoclinic one. Values in r²SCAN, PBEsol, LDA and HSE06 are each relaxed again in that functional, on its own lattice. Gaps are between the last filled and the first empty level on four k-points that include Γ, after a search for lower electronic states. Optical permittivities and Born charges are by perturbation theory, on k-points that our DFT code refines. The ions' harmonic response, the stiffness and the Berry phases are by finite differences on the k-point (¼, ¼, ¼), and in HSE06 on those four points.", "definitions": "Permittivities are relative and at fixed strain, stiffnesses are at fixed field, and piezoelectric constants are the proper ones. All are those of one domain, with no part from moving walls, hopping defects or a change of phase. Axes 1, 2 and 3 are x, y and z, which lie along or near each cell's a, b and c. In the polar phase a is the long axis, and c points along the polarisation as counted from the fluorite structure. The tetragonal phase has a cell like the fluorite's, and its fourfold axis is that of its largest shift, which is usually a. d33f is along c, with the plane across it clamped. A mean is a third of the trace. The effective polar frequency is that at which one vibration with all the Born charges' strength would give the ions' part of the permittivity. The shifts are means along axis 3, for a field or a strain along it, and linearity is tested only there. Coordinations are Hoppe's effective ones.", "known_errors": ["Mean errors of r²SCAN+rVV10 against measurements at room temperature, with marks that were set beforehand: monoclinic and polar fluorites' static permittivity, 17% on 4 values (mark 25%); bulk yttria-stabilised zirconia's static permittivity, 21% on 4 values (mark 20%) and 44% on 1 change with doping, which misses; doped tetragonal and cubic films' static permittivity, 41% on 6 values (mark 25%), which misses; yttria-stabilised zirconia's optical permittivity, 9% on 1 value (mark 10%).", "For HfO2 and its alloys alone, the sizes were off by these amounts: static permittivity −31 to +145% (8 values).", "For ZrO2 and its alloys alone, the sizes were off by these amounts: static permittivity −11 to +27% (6 values); optical permittivity +9% (1 value).", "Laboratories differ by up to about half on these permittivities. Stiffnesses, piezoelectric constants, strained films and uncompensated vacancies weren't checked against measurements.", "Against denser k-meshes, in one or two doped cells, the semilocal permittivities, stiffnesses and e33 moved by 0.2% at most, and the shears' e by under 2%, but the one k-point splits tetragonal HfO2's two equal principal values by up to 6%.", "In 16 polar cells VASP, along our DFT code's patterns of shifts, differed on average by 2.9% in the ions' part of ε33, 3.7% in e33 and 0.6% in C33.", "In 3 doped hafnias, the standard deviation between two or three quasi-random arrangements was 0 to 2% in the monoclinic phase's mean static permittivity, 1 to 5% in the polar one's, 18 to 39% in the tetragonal one's and 7 to 43% in e33.", "In 5 doped zirconias, the standard deviation between two or three quasi-random arrangements was 0 to 1% in the monoclinic phase's mean static permittivity, 1 to 10% in the polar one's, 2 to 7% in the tetragonal one's and 3 to 32% in e33."], "doubts": ["Some of these results are doubtful; see the notes after them."], "phases": {"polar orthorhombic (Pca2₁)": {"not_found": "It relaxed to a structure nearer to the tetragonal phase. It ended 0.31 Å rms from the pure tetragonal phase, with 0 atoms over 0.7 Å from its sites, and 6% of the way to the antipolar phase."}, "tetragonal (P4₂/nmc)": {"mean_static_permittivity": {"r²SCAN+rVV10": 27.5, "r²SCAN": 27.4, "PBEsol": 29.2, "LDA": 30.9, "HSE06": 25.8}, "static_permittivity's_principal_values": {"r²SCAN+rVV10": [17.3, 32.3, 32.8], "r²SCAN": [17.5, 32.3, 32.4], "PBEsol": [18.5, 33.6, 35.5], "LDA": [18.6, 33.5, 40.8], "HSE06": [17.6, 29.5, 30.5]}, "mean_optical_permittivity": {"r²SCAN+rVV10": 4.55, "r²SCAN": 4.53, "PBEsol": 4.94, "LDA": 4.96, "HSE06": 4.27}, "Hill_bulk_and_shear_moduli_GPa": {"r²SCAN+rVV10": [214, 60]}, "gap_eV": {"r²SCAN+rVV10": 5.09, "r²SCAN": 5.1, "PBEsol": 4.52, "LDA": 4.5, "HSE06": 6.26}, "lattice_constants_A": {"r²SCAN+rVV10": [5.214, 4.995, 4.993], "r²SCAN": [5.238, 5.004, 5.005], "PBEsol": [5.209, 4.994, 4.996], "LDA": [5.149, 4.957, 4.953], "HSE06": [5.23, 5.006, 5.007]}, "share_of_Hf_and_Zr_with_eight_bonds_of_those_that_vacancies_allow": {"r²SCAN+rVV10": 0.5, "r²SCAN": 0.5, "PBEsol": 0.5, "LDA": 0.64, "HSE06": 0.5}, "what_explains_them_in_r²SCAN+rVV10": {"volume_per_cation_site_A3": 32.51, "density_g_per_cm3": 9.791, "by_element": {"Si": {"coordination": 4.0, "bond_A": 1.663, "bader_charge_e": 3.31, "mean_born_charge_e": 3.91, "shift_against_O_pm_per_MV_per_cm": 0.71}, "Hf": {"coordination": 6.5, "bond_A": 2.125, "bader_charge_e": 2.74, "mean_born_charge_e": 5.19, "shift_against_O_pm_per_MV_per_cm": 1.23}, "O": {"coordination": 2.7, "bond_A": 2.004, "bader_charge_e": -1.41, "mean_born_charge_e": -2.51}}, "anions'_mean_tetragonal_shift_along_a_b_c_A": [0.35, 0.1, 0.0], "effective_polar_frequency_per_cm": 263, "ions'_part_of_the_permittivity_33": {"linear": 27.7, "between fields of ±1 MV/cm": 27.9}}}, "monoclinic (P2₁/c)": {"not_found": "It relaxed to a structure nearer to the tetragonal phase. It ended 0.36 Å rms from the pure tetragonal phase, with 0 atoms over 0.7 Å from its sites, and 47% of the way to the monoclinic phase."}}, "changes": {"from": "HfO2 with Si on 12.5% of the cation sites, stress-free", "the tetragonal phase's mean static permittivity": {"methods_agree_on_the_sign": "yes", "note": "In at least one method the other case's tetragonal cell is far from its pure phase and is stable only as it's held."}}, "r²SCAN+rVV10_structure_of_the_tetragonal_phase": {"cell_A": [[10.429, 0.0, 0.0], [0.0, 9.989, 0.0], [0.0, 0.0, 9.986]], "fractional_positions": {"Si": "0.0005 0.0001 0.0001; 0.4978 0.5001 0.0000; 0.7491 0.2502 0.9915; 0.7491 0.7501 0.0086", "Hf": "0.9836 0.0003 0.5002; 0.0092 0.2303 0.2595; 0.0065 0.2401 0.7721; 0.9899 0.5000 0.9999; 0.9802 0.5002 0.5001; 0.0065 0.7601 0.2281; 0.0089 0.7700 0.7407; 0.2794 0.0005 0.2548; 0.2794 0.9997 0.7454; 0.2492 0.2501 0.0198; 0.2492 0.2499 0.5164; 0.2189 0.4997 0.2547; 0.2189 0.5004 0.7453; 0.2491 0.7502 0.9803; 0.2491 0.7499 0.4837; 0.5084 0.0000 0.0002; 0.5180 0.0002 0.5000; 0.4894 0.2700 0.2593; 0.4918 0.2600 0.7720; 0.5146 0.5003 0.4999; 0.4918 0.7401 0.2280; 0.4890 0.7303 0.7406; 0.7517 0.9948 0.2395; 0.7514 0.0055 0.7607; 0.7491 0.2501 0.4863; 0.7469 0.5055 0.2394; 0.7466 0.4948 0.7606; 0.7491 0.7500 0.5138", "O": "0.1692 0.1379 0.1663; 0.1052 0.1253 0.4097; 0.1599 0.1359 0.6667; 0.0869 0.1185 0.9252; 0.0833 0.3735 0.1298; 0.1394 0.3710 0.3875; 0.0839 0.3750 0.6323; 0.1490 0.3689 0.8860; 0.1491 0.6313 0.1140; 0.0842 0.6249 0.3677; 0.1392 0.6288 0.6124; 0.0831 0.6266 0.8701; 0.0868 0.8816 0.0748; 0.1604 0.8636 0.3330; 0.1048 0.8743 0.5900; 0.1691 0.8623 0.8337; 0.4151 0.1266 0.1300; 0.3591 0.1289 0.3876; 0.4140 0.1248 0.6324; 0.3492 0.1313 0.8861; 0.3292 0.3623 0.1664; 0.3934 0.3743 0.4100; 0.3379 0.3636 0.6670; 0.4115 0.3816 0.9252; 0.4115 0.6185 0.0749; 0.3385 0.6359 0.3334; 0.3930 0.6252 0.5905; 0.3290 0.6378 0.8339; 0.3494 0.8688 0.1142; 0.4143 0.8751 0.3679; 0.3589 0.8709 0.6127; 0.4149 0.8735 0.8703; 0.6726 0.1439 0.0902; 0.6052 0.1271 0.3526; 0.6684 0.1106 0.6020; 0.5891 0.0935 0.8429; 0.5719 0.4231 0.1278; 0.6416 0.3769 0.3691; 0.5929 0.3729 0.6377; 0.6622 0.3388 0.8848; 0.6622 0.6614 0.1153; 0.5934 0.6279 0.3626; 0.6413 0.6236 0.6310; 0.5718 0.5772 0.8723; 0.5893 0.9068 0.1576; 0.6689 0.8903 0.3986; 0.6050 0.8734 0.6479; 0.6725 0.8566 0.9102; 0.9265 0.0772 0.1278; 0.8569 0.1236 0.3692; 0.9049 0.1279 0.6376; 0.8360 0.1613 0.8849; 0.8257 0.3566 0.0899; 0.8932 0.3734 0.3522; 0.8293 0.3903 0.6015; 0.9090 0.4067 0.8425; 0.9092 0.5935 0.1572; 0.8299 0.6106 0.3982; 0.8930 0.6271 0.6477; 0.8256 0.6438 0.9100; 0.8361 0.8389 0.1153; 0.9054 0.8731 0.3622; 0.8567 0.8769 0.6310; 0.9264 0.9231 0.8723"}}, "notes_on_the_results": {"doubts": ["In every method the tetragonal cell has distorted with the cell's own period, and only 50 to 64% of the Hf and Zr that could have eight bonds keep them. That can halve its permittivity.", "The tetragonal phase's atoms moved further after its cell was relaxed, which leaves a stress of 0.5 GPa in LDA."]}, "run_times": ["one phase's search with PET-MAD, and its r²SCAN+rVV10 relaxations in our DFT code, 6 runs (96 atoms): 271 to 801 s each on 8 vCPUs (AMD EPYC, Intel Xeon).", "r²SCAN+rVV10 relaxations and responses to fields and strains, for 1 phase, in our DFT code (96 atoms): 899 s on 16 vCPUs (AMD EPYC).", "the phases relaxed again in r²SCAN, in our DFT code, with steps from PET-MAD (96 atoms): 79 s on 8 vCPUs (AMD EPYC).", "r²SCAN relaxations and responses to fields and strains, for 1 phase, in our DFT code (96 atoms): 545 s on 16 vCPUs (AMD EPYC).", "the phases relaxed again in PBEsol, in our DFT code, with steps from PET-MAD (96 atoms): 61 s on 8 vCPUs (AMD EPYC).", "PBEsol relaxations and responses to fields and strains, for 1 phase, in our DFT code (96 atoms): 713 s on 16 vCPUs (Intel Xeon).", "the phases relaxed again in LDA, in our DFT code, with steps from PET-MAD (96 atoms): 82 s on 8 vCPUs (AMD EPYC).", "LDA relaxations and responses to fields and strains, for 1 phase, in our DFT code (96 atoms): 644 s on 16 vCPUs (Intel Xeon).", "HSE06 relaxations and responses to fields and strains, for 1 phase, in our DFT code (96 atoms): 116 s on one H200."]}